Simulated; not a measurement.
{"formula": "BaCoO2Cl", "space_group": "Cmcm", "property": "effective masses", "method": {"name": "r²SCAN+U without spin–orbit coupling or phonons, as the bare bands' conductivity masses, averaged over each edge's carriers at 300 K", "program": "The DFT code and BoltzTraP2 26.3.1"}, "notes": ["A carrier's mass is the harmonic mean over directions.", "The distance to the next band is the least at one k-point, among the states within 0.1 eV of the edge.", "The moments are held in their order, which a real crystal may have lost at 300 K. Another order, even of nearly the same energy, can halve or double a heavy mass.", "Values are capped at 50 mₑ. A heavier mass is only rough, and the interpolation's noise can make it far too light.", "These masses can depend strongly on the U, and with the same U two codes differed by a quarter in one of our tests. Real carriers in such a crystal may hop as small polarons, which are left out.", "Coordinates of k are in the reciprocal axes of the conventional cell.", "The remaining notes are on the crystal's structure and ground state.", "In our tests on oxides, the gap in r²SCAN with a U missed measured ones by 0.5 eV on average, and was about as often too wide as too narrow.", "r²SCAN+U can choose the wrong magnetic order, or give one to a crystal that really has none."], "caution": "Some of these results are doubtful; see the notes after them.", "structure": {"cell": {"a": 5.758, "b": 13.329, "c": 5.39}, "sites": [["Ba", "4c", 0, 0.1279, 0.25], ["Co", "4c", 0, 0.4914, 0.25], ["O", "8e", 0.286, 0, 0], ["Cl", "4c", 0, 0.7452, 0.25]], "relaxed_in": "r²SCAN+U (U = 2.3 eV on Co)", "starting_structure": "a calculated one from the Alexandria database"}, "values": {"electron_mass_mₑ": 2.0, "electron_masses_by_direction_mₑ": {"along c": 0.84, "along a": 3.3, "along b": "over 50"}, "electron_density_of_states_mass_mₑ": 4.8, "effective_density_of_conduction_states_at_300_K_per_cm3": 2.6e+20, "conduction_bottom_at": "zone-boundary point k = (0.5, 0.5, 0.5)", "distance_to_the_next_conduction_band_of_its_spin_eV": 0.44, "hole_mass_mₑ": 5.9, "hole_masses_by_direction_mₑ": {"along c": 2.5, "along a": 9.2, "along b": "over 50"}, "hole_density_of_states_mass_mₑ": 9.6, "effective_density_of_valence_states_at_300_K_per_cm3": 7.5e+20, "valence_top_at": "zone-boundary point k = (0.5, 0.5, 0.5)", "distance_to_the_next_valence_band_of_its_spin_eV": 0.71}, "ground_state": {"method": "r²SCAN+U", "program": "dft", "energy_above_hull_meV_per_atom": 18, "magnetic_order": "antiferromagnetic"}, "notes_on_the_results": {"notes": ["Electrons, whose edge lies at the zone-boundary point k = (0.5, 0.5, 0.5): 0.84 mₑ along c, 3.34 along a and 510 along b, with a harmonic mean of 2.00. Their density-of-states mass, with all bands and valleys, is 4.79 mₑ. At the edge's own wavevector, the next band of its spin lies 0.53 eV higher. Among the states within 0.1 eV of the edge, that vertical distance falls to about 0.44 eV.", "Holes, whose edge lies at the zone-boundary point k = (0.5, 0.5, 0.5): 2.53 mₑ along c, 9.16 along a and over 2400 along b, with a harmonic mean of 5.94. Their density-of-states mass, with all bands and valleys, is 9.59 mₑ. At the edge's own wavevector, the next band of its spin lies 0.77 eV lower. Among the states within 0.1 eV of the edge, that vertical distance falls to about 0.71 eV.", "The gap of these bands, 2.18 eV, is well under HSE06's, 3.70, but HSE06 can overstate the gaps of such compounds, so either may be the nearer."], "on_the_method": {"known_error": "We have no test on magnets or on bands as narrow as its holes', whose masses depend strongly on the functional and the U, and whose real carriers often hop as small polarons."}}, "run_times": {"this_property": ["r²SCAN+U single point with band energies, 5 runs (10 atoms, 200 k-points, spin-polarised): from 29 s (bands at 58 k-points) to 62 s (bands at 320 k-points) on 16 vCPUs (Intel Xeon), summing to 3.5 min.", "r²SCAN+U single point with band energies (10 atoms, 200 k-points, bands at 2 k-points, spin-polarised): 41 s on 4 vCPUs (Intel Xeon).", "BoltzTraP2, band interpolation and Boltzmann transport (10 atoms, 4 bands, 455 irreducible k-points): 5 s on 4 vCPUs (AMD EPYC).", "Together these used 59 vCPU-minutes."]}}